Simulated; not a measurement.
{"formula": "Ti4SiN2", "space_group": "Cmcm", "property": "plasma frequency and Fermi velocity", "method": {"name": "r²SCAN", "program": "The DFT code and BoltzTraP2 26.3.1", "known_error": "In our tests on 28 metals, its plasma frequencies missed the measured ones by 13% in the median and were mostly too high, most of all in the magnets Fe and FeSn, at 1.7 and 2.6 times the measured."}, "notes": ["BoltzTraP2 interpolated the bands from 1454 irreducible k-points. The sums over the Fermi surface are at 300 K, without spin–orbit coupling. The plasma frequency is Drude's, unscreened. All electrons are taken to have one mean free path λ, which isn't calculated. Correlations that make electrons heavier are left out."], "structure": {"cell": {"a": 3.149, "b": 10.136, "c": 10.596}, "sites": [["Ti", "4a", 0, 0, 0], ["Ti", "4c", 0, 0.4185, 0.25], ["Ti", "8f", 0, 0.2629, 0.6061], ["Si", "4c", 0, 0.1081, 0.25], ["N", "8f", 0, 0.3652, 0.0615]], "relaxed_in": "r²SCAN", "starting_structure": "a calculated one from the Alexandria database"}, "values": {"plasma_frequency_eV": 3.03, "rms_fermi_velocity_1e5_m_per_s": 2.9, "resistivity_times_mean_free_path_1e-16_ohm_m2": 16.5, "lowest_plasma_frequency_eV": 2.04, "highest_plasma_frequency_eV": 3.87, "resistivity_times_mean_free_path_along_best_axis_1e-16_ohm_m2": 10.3, "resistivity_times_mean_free_path_along_worst_axis_1e-16_ohm_m2": 34.1}, "ground_state": {"method": "r²SCAN", "program": "dft", "energy_above_hull_meV_per_atom": 49, "magnetic_order": "none"}, "notes_on_the_results": {"notes": ["The plasma frequency is 3.87 eV along a, 2.91 along c and 2.04 along b, with a root mean square of 3.03. On their own k-mesh, these sums have 0.51 states per eV and atom at the Fermi level.", "The resistivity times λ is 10.3 × 10⁻¹⁶ Ω m² along a, 18.3 along c and 34.1 along b, with a harmonic mean of 16.5."]}, "run_times": {"this_property": ["r²SCAN single point with band energies, 7 runs (14 atoms, 324 k-points): from 10 s (bands at 96 k-points) to 41 s (bands at 1,454 k-points) on 16 vCPUs (AMD EPYC), summing to 2.2 min.", "BoltzTraP2, band interpolation and Boltzmann transport, 4 runs (14 atoms): from 5 s (8 bands, 96 irreducible k-points) to 15 s (10 bands, 1,454 irreducible k-points) on 4 vCPUs (AMD EPYC), summing to 32 s.", "Together these used 38 vCPU-minutes."]}}